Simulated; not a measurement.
{"formula": "CsGaS3", "space_group": "P2_1/c", "property": "spin–orbit splittings at the band edges", "method": {"name": "r²SCAN with spin–orbit coupling", "program": "dft", "known_error": "In our tests on 11 semiconductors with no atom heavier than tellurium, r²SCAN's split-off energies were typically 5% under the measured ones (in Carrier and Wei, arXiv:cond-mat/0403409), while its gaps are usually too narrow, and its spin splittings have had only one test against measurement (Sakano et al., arXiv:1205.3005)."}, "notes": ["The bands, and so the gap, were made self-consistent with spin–orbit coupling, with no atom moved.", "The crystal has an inversion, which with time reversal keeps every level twofold, so no band's spins are split.", "Coordinates of k are in the reciprocal axes of the conventional cell.", "The remaining notes are on the crystal's structure and ground state.", "The gap in r²SCAN+rVV10 is typically 20 to 30% too narrow, by our tests."], "structure": {"cell": {"a": 7.489, "b": 12.443, "c": 6.373, "beta": 107.95}, "sites": [["Cs", "4e", 0.2444, 0.0829, 0.2112], ["Ga", "4e", 0.3136, 0.7278, 0.3623], ["S", "4e", 0.0554, 0.6733, 0.8678], ["S", "4e", 0.1977, 0.5818, 0.1453], ["S", "4e", 0.4882, 0.6724, 0.6992]], "relaxed_in": "r²SCAN+rVV10", "starting_structure": "a calculated one from the Materials Project"}, "values": {"r²SCAN_gap_without_the_coupling_eV": 2.89, "r²SCAN_gap_with_the_coupling_eV": 2.89, "valence_top_at": "near k = (0.06, 0, −0.17)", "conduction_bottom_at": "near k = (0.12, 0, 0.25)", "valence_spin_splitting_meV": 0, "valence_spin_splitting_coefficient_α_eV_Å": 0, "conduction_spin_splitting_meV": 0, "conduction_spin_splitting_coefficient_α_eV_Å": 0}, "measured": ["Measured: band gap 2.78 eV (powder, optical absorption edge).", "Measured: optical gap 2.78 eV (at an unstated temperature, by diffuse reflectance spectroscopy, on a powder)."], "ground_state": {"method": "r²SCAN+rVV10", "program": "dft", "energy_above_hull_meV_per_atom": 13, "magnetic_order": "none"}, "notes_on_the_results": {"notes": ["Without the coupling, neither edge is a threefold level that lies clear of the other bands, so no split-off energy is given."]}, "run_times": {"this_property": ["r²SCAN single point (20 atoms, 20 k-points): 10 s on 4 vCPUs (AMD EPYC).", "r²SCAN single point (20 atoms, 90 k-points): 12 s on 16 vCPUs (AMD EPYC).", "r²SCAN single point with band energies, 2 runs (20 atoms, 20 k-points): 9 s (bands at 27 k-points) and 19 s (bands at 70 k-points) on 16 vCPUs (AMD EPYC).", "r²SCAN single point with band energies (20 atoms, 20 k-points, bands at 11 k-points): 23 s on 4 vCPUs (AMD EPYC).", "r²SCAN+SOC single point with band energies (20 atoms, 20 k-points, with a search for the band edges over many further k-points): 52 s on 16 vCPUs (Intel Xeon).", "Together these used 27 vCPU-minutes."]}}